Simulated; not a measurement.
{"formula": "Nb4Ge2CN", "space_group": "P-3m1", "property": "relaxed structure and formation energy", "method": {"name": "r²SCAN", "program": "dft", "known_error": "On alloys and other crystals with few anions or none in our tests, it missed measured formation enthalpies by 0.05 eV per atom and volumes by 1.5% on average. Its competing phases and elements may have used any of our builds. Put on one zero, their energies agreed within 0.13 meV per atom in nine of ten, but about one magnetic run in fifty ended in another state."}, "notes": ["A learned potential took the relaxation's first steps, and DFT finished it. No distortion of lower symmetry was looked for, except any that an order of spins or orbitals brings, so the crystal may be unstable against one.", "The hull is built from a list of measured and predicted phases of these elements, in the same method. Most of those were relaxed by a learned potential and then loosely by DFT, which in a few left the potential's cell as it was.", "In our tests the cohesive energies of 22 transition metals missed by 0.4 eV per atom on average, and a compound carries its elements' errors in proportion.", "The states at the Fermi level are averaged over about 0.1 eV.", "A label such as Nb1 counts that element's sites, in the structure's order.", "Our list of phases has no other structure of this formula, so none was compared."], "structure": {"cell": {"a": 3.279, "c": 12.244}, "sites": [["Nb", "2d", "1/3", "2/3", 0.094], ["Nb", "2d", "1/3", "2/3", 0.4099], ["Ge", "2d", "1/3", "2/3", 0.7473], ["C", "1a", 0, 0, 0], ["N", "1b", 0, 0, 0.5]], "relaxed_in": "r²SCAN", "before_relaxation": {"source": "a calculated one from the Open Quantum Materials Database", "space_group": "P-3m1", "cell": {"a": 3.26, "c": 12.553}, "sites": [["Nb", "2d", "1/3", "2/3", 0.0932], ["Nb", "2d", "1/3", "2/3", 0.4095], ["Ge", "2d", "1/3", "2/3", 0.748], ["C", "1a", 0, 0, 0], ["N", "1b", 0, 0, 0.5]]}}, "values": {"formation_energy_eV_per_atom": -0.675, "energy_above_hull_meV_per_atom": 86, "cohesive_energy_eV_per_atom": 6.41, "band_gap_eV": 0.0, "states_at_fermi_level_per_eV_per_atom": 0.36, "unenhanced_sommerfeld_coefficient_mJ_per_K2_per_mol_of_atoms": 0.84, "density_g_per_cm3": 7.91, "volume_Å3_per_atom": 14.25, "magnetic_order": "none", "dimensions_of_bonding": 3, "is_polar": false, "nearest_neighbours_Å": {"Nb–N": 2.19, "Nb–C": 2.22, "Nb–Ge": 2.7}, "neighbours": {"Nb1": "3 C at 2.22 Å, 3 Ge at 2.71 Å and 9 Nb (3 at 2.98 and 6 at 3.28 Å)", "Nb2": "3 N at 2.19 Å, 3 Ge at 2.70 Å and 9 Nb (3 at 2.91 and 6 at 3.28 Å)", "Ge": "6 Nb (3 at 2.70 and 3 at 2.71 Å) [trigonal prism]", "C": "6 Nb at 2.22 Å [CNb₆ octahedron, angles 85 to 95°]", "N": "6 Nb at 2.19 Å [NNb₆ octahedron, angles 83 to 97°]"}, "shortest_distances_of_other_pairs_Å": {"Ge–Ge": 3.28}, "lowest_mixture_of_other_formulas": [{"formula": "Nb5Ge3C", "space_group": "P6_3/mcm", "share_of_atoms": 0.375, "formation_energy_eV_per_atom": -0.606, "structure_is_from": "OQMD"}, {"formula": "Nb2GeC", "space_group": "P6_3/mmc", "share_of_atoms": 0.333, "formation_energy_eV_per_atom": -0.597, "structure_is_from": "the Materials Project"}, {"formula": "NbN", "space_group": "P-62m", "share_of_atoms": 0.25, "formation_energy_eV_per_atom": -1.338, "structure_is_by_analogy": true}, {"formula": "Ge", "share_of_atoms": 0.042}], "energy_above_that_mixture_meV_per_atom": 86}, "notes_on_the_results": {"notes": ["Through its 3 C, Nb1 shares edges with 3 Nb, and corners with 9 Nb (Nb–C–Nb 95 to 180°). Through its 3 N, Nb2 shares edges with 3 Nb, and corners with 9 Nb (Nb–N–Nb 97 to 180°). That count leaves out Ge.", "The formation energy is relative to bcc Nb, diamond Ge, graphite and N₂ molecules.", "No lower state came from starting with parallel spins."]}, "run_times": {"relaxation_and_ground_state": ["The learned potential PET-MAD, first guess at the structure, which DFT may not use (8 atoms): 11 s on 4 vCPUs (AMD EPYC).", "r²SCAN single point, 5 runs (8 atoms): from 11 s (324 k-points, light settings) to 23 s (900 k-points) on 4 vCPUs (Intel Xeon), summing to 86 s.", "r²SCAN relaxation (8 atoms, 432 k-points, 7 steps): 12 s on 16 vCPUs (Intel Xeon).", "r²SCAN single point with band energies (8 atoms, 576 k-points, bands at 230 k-points): 8 s on 16 vCPUs (Intel Xeon).", "Together these used 12 vCPU-minutes."]}}